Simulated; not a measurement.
{"formula": "PdPt5Se12", "space_group": "C2/m", "property": "relaxed structure and formation energy", "method": {"name": "r²SCAN+rVV10", "program": "dft", "known_error": "On layered crystals in our tests, it missed measured formation enthalpies by 0.08 eV per atom and volumes by 1.9% on average. Its competing phases and elements may have used any of our builds. Put on one zero, their energies agreed within 0.13 meV per atom in nine of ten, but about one magnetic run in fifty ended in another state."}, "notes": ["A learned potential took the relaxation's first steps, and DFT finished it. No distortion of lower symmetry was looked for, except any that an order of spins or orbitals brings, so the crystal may be unstable against one.", "The values with spin–orbit coupling rest on a further run, with no atom moved. All the others leave it out.", "The hull is built from a list of measured and predicted phases of these elements, in the same method. Most of those were relaxed by a learned potential and then loosely by DFT, which in a few left the potential's cell as it was.", "In our tests the cohesive energies of 22 transition metals missed by 0.4 eV per atom on average, and a compound carries its elements' errors in proportion.", "A label such as Pt1 counts that element's sites, in the structure's order.", "The formation energy is relative to fcc Pd (ferromagnetic in r²SCAN+rVV10, unlike the real metal; the moments lower that metal by about 10 meV per Pd atom), fcc Pt and trigonal Se.", "Our list of phases has no other structure of this formula, so none was compared."], "caution": "Some of these results are doubtful; see the notes after them.", "values": {"formation_energy_eV_per_atom": -0.417, "energy_above_hull_meV_per_atom": 5, "cohesive_energy_eV_per_atom": 4.17, "band_gap_eV": 0.0, "states_at_fermi_level_per_eV_per_atom": 0.02, "unenhanced_sommerfeld_coefficient_mJ_per_K2_per_mol_of_atoms": 0.05, "density_g_per_cm3": 8.56, "volume_Å3_per_atom": 21.88, "magnetic_order": "none", "formation_energy_with_spin_orbit_eV_per_atom": -0.41, "band_gap_with_spin_orbit_eV": 0.0, "states_at_fermi_level_with_spin_orbit_per_eV_per_atom": 0.03, "dimensions_of_bonding": 2, "is_polar": false, "nearest_neighbours_Å": {"Pd–Se": 2.51, "Pt–Se": 2.51}, "neighbours": {"Pd": "6 Se at 2.51 Å [PdSe₆ octahedron, angles 85 to 95°]", "Pt1, Pt2 and Pt3": "6 Se at 2.51 Å [PtSe₆ octahedron, angles 85 to 95°]", "Se1 and Se3": "3 Pt at 2.51 Å", "Se2 and Se4": "2 Pt at 2.51 Å and 1 Pd at 2.51 Å"}, "shortest_distances_of_other_pairs_Å": {"Pt–Pt": 3.7, "Pd–Pt": 3.7}, "lowest_mixture_of_other_formulas": [{"formula": "PtSe2", "space_group": "P-3m1", "share_of_atoms": 0.667, "formation_energy_eV_per_atom": -0.443, "structure_is_from": "the Materials Project"}, {"formula": "PdPtSe4", "space_group": "C2/m", "share_of_atoms": 0.333, "formation_energy_eV_per_atom": -0.38, "structure_is_from": "Alexandria"}], "energy_above_that_mixture_meV_per_atom": 5}, "structure": {"cell": {"a": 6.415, "b": 11.112, "c": 11.255, "beta": 100.9}, "sites": [["Pd", "2a", 0, 0, 0], ["Pt", "2d", 0, 0.5, 0.5], ["Pt", "4g", 0, 0.3333, 0], ["Pt", "4h", 0, 0.1667, 0.5], ["Se", "4i", 0.1272, 0, 0.3813], ["Se", "4i", 0.2944, 0, 0.8809], ["Se", "8j", 0.1272, 0.3334, 0.381], ["Se", "8j", 0.2064, 0.1669, 0.1191]], "relaxed_in": "r²SCAN+rVV10", "before_relaxation": {"source": "a calculated one from the Alexandria database", "space_group": "C2/m", "cell": {"a": 6.509, "b": 11.281, "c": 11.886, "beta": 100.32}, "sites": [["Pd", "2a", 0, 0, 0], ["Pt", "2d", 0, 0.5, 0.5], ["Pt", "4g", 0, 0.3334, 0], ["Pt", "4h", 0, 0.1667, 0.5], ["Se", "4i", 0.1301, 0, 0.3883], ["Se", "4i", 0.2971, 0, 0.8882], ["Se", "8j", 0.13, 0.3333, 0.3882], ["Se", "8j", 0.2035, 0.1669, 0.1119]]}}, "notes_on_the_results": {"notes": ["The states at the Fermi level are averaged over about 0.1 eV. Its bands overlap so little that this average may be what gives it most of them, so they and the Sommerfeld coefficient are only rough.", "Through its 6 Se, Pd shares edges with 6 Pt. Through their 6 Se, Pt1 and Pt3 each share edges with 6 Pt. Through its 6 Se, Pt2 shares edges with 3 Pd and 3 Pt.", "The strongest bonds, judged by their lengths, form layers, and the shortest contact between those is Se–Se at 3.60 Å.", "The relaxed crystal is itself among the listed phases, one from Alexandria.", "No moments survive from a start with parallel spins.", "Any gap is under 0.05 eV, as the valence and conduction bands touch or nearly do.", "With spin–orbit coupling any gap is at most 0.04 eV.", "Its bands, in r²SCAN+rVV10, touch or overlap only slightly, and that functional can close a real gap."]}, "run_times": {"relaxation_and_ground_state": ["The learned potential PET-MAD, first guess at the structure, which DFT may not use (18 atoms): 17 s on 4 vCPUs (Intel Xeon).", "r²SCAN+rVV10 single point, 3 runs (18 atoms): from 13 s (24 k-points, spin-polarised) to 23 s (128 k-points) on 16 vCPUs, summing to 51 s.", "r²SCAN+rVV10 single point (18 atoms, 40 k-points, light settings): 10 s on 4 vCPUs (AMD EPYC).", "r²SCAN+rVV10 relaxation, 2 runs (18 atoms): 10 s (120 k-points, 2 steps) and 29 s (48 k-points, 6 steps) on 16 vCPUs.", "r²SCAN+rVV10 single point with band energies, 3 runs (18 atoms, 60 k-points): from 7 s (bands at 15 k-points) to 37 s (bands at 120 k-points) on 16 vCPUs, summing to 73 s.", "r²SCAN+rVV10 single point with density of states (18 atoms, 75 k-points, 600-point k-mesh for the density of states): 25 s on 16 vCPUs (AMD EPYC).", "r²SCAN+rVV10+SOC single point with density of states (18 atoms, 75 k-points, 600-point k-mesh for the density of states): 9.6 min on 16 vCPUs (AMD EPYC).", "r²SCAN+rVV10+SOC single point with band energies (18 atoms, 75 k-points, bands at 12 k-points): 71 s on 16 vCPUs (Intel Xeon).", "Together these used 3.7 vCPU-hours."]}}